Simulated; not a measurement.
{"material": "amorphous SiZrO₄ on monolayer MoTe₂", "family": "amorphous insulators on monolayer channels", "design": {"channel": "MoTe2", "host": "Zr", "guest": "Si", "share": 0.5, "nitrogen": 0}, "what": "band alignment of amorphous SiZrO₄ and monolayer MoTe₂, as the mean of 16 stacks", "method": "A stack is periodic, with one perfect trigonal prismatic sheet of 12 formula units between the two faces of a film of the insulator. The film was melted and quenched alone by the learned potential PET-MAD, with every mass set to 25 u, and four hydrogens on each face, which extra anions balance (two H₂O in an oxide). Restraints kept it within 21 Å, the anions apart, and each hydrogen on an anion near its face. That potential, with D3's dispersion, laid the sheet on the film and set the stack's height. Then r²SCAN+rVV10 relaxed its atoms for up to about eight steps at Γ, and r²SCAN at one other k-point lined up the sheet and the film's middle by the potentials at their atoms. The insulator's edges are medians over 6 cells of the glass alone, which PET-MAD quenched and r²SCAN relaxed. They are from PBE0 with 1/ε∞ of exact exchange, in one snapshot of PET-MAD's zero-point and 300 K vibrations. The sheet is cut from the 2H crystal, as r²SCAN+rVV10 relaxes that. Its edges are the free sheet's in HSE06, each moved as spin–orbit coupling moves r²SCAN's. The code is our DFT code, but for the crystal, the spin–orbit shifts and the glass's ε∞, which are VASP's. The optical permittivity is from r²SCAN in VASP.", "check_against_measurements": {"summary": "This method failed its check, against 20 barriers for holes by photoemission on MoS₂ and WS₂ of one or more layers. A change of insulator was 1.31 eV off (root mean square), where 0.5 was allowed and predicting no change gives 1.28. The values were 1.0 eV off, and the worst, one each of TiO₂ and ZnO, 2.5 eV. Three changes of channel on silica were 0.95 eV off, against 0.57. Six conduction edges by internal photoemission were from 0.4 eV too low to 1.4 eV too high. These figures are from before hydrogen was tethered to the anions in the melt. The channel's gap, which the barrier for electrons subtracts, is unchecked, as are the density, the permittivity and the bonds.", "properties": {}}, "caveats": ["The barriers rest on the dipoles of the film's faces, which the potential and the assumed amount of hydrogen set, and the standard errors leave that out. The potential feels no long-range field, and nothing keeps a film unpolarised. So a stack's barriers are for the film's middle, between faces whose own can differ by 2 eV. An insulator that is grown on a sheet may meet it quite differently, and its screening of the sheet's gap isn't included.", "A stack has a gap if r²SCAN gives it over 0.3 eV at its one k-point. The others are averaged in, and the mean is unsound if they are the majority.", "By our own rule, a cell is partly crystallised if its cations' strongest Bragg peak is over half a perfect crystal's. Glassy ones have 0.15 to 0.4 of it, and some lie between.", "The hybrid's gaps of these glasses can miss those of real films by about 2 eV either way. Silica's is 9.9 eV against a measured 8.9 (Afanas'ev and Stesmans, 2000).", "The quick quench leaves defects in some films, such as molecules of water, or silicon with under four anions."], "against_photoemission": "This very pair wasn't compared. In the check's SiO₂ on multilayer MoTe₂, the insulator's conduction edge over the channel's valence edge is 0.28 eV below one group's measured value. This design may miss by another amount.", "percent_of_stacks_with_a_gap": 100.0, "channel_gap_ev": 1.373, "values": {"electron_barrier_ev": 1.732, "hole_barrier_ev": 4.203, "insulator_gap_ev": 7.308, "density_g_cm3": 3.39, "optical_permittivity": 2.972}, "standard_errors_of_sampling": {"electron_barrier_ev": 0.091, "hole_barrier_ev": 0.091, "insulator_gap_ev": 0.069, "density_g_cm3": 0.049, "optical_permittivity": 0.041}, "standard_deviation_between_stacks_ev": 0.316, "with_the_glass_edges_from": {"r2scan": {"electron_barrier_ev": 0.75, "hole_barrier_ev": 2.612}, "hse06": {"electron_barrier_ev": 1.11, "hole_barrier_ev": 3.382}, "dielectric_dependent_pbe0_at_rest": {"electron_barrier_ev": 1.795, "hole_barrier_ev": 4.33}}, "partly_crystallised_but_counted_with_the_rest": {"stacks": "0 of 16", "cells_of_the_glass": "0 of 6"}, "estimate_for_four_sheets": {"how": "No such stack was calculated. Four free sheets' edges are placed by the potentials at their outermost sheet's atoms, in the monolayer's line-up. They are from a 6×6 k-mesh, which can widen the gap by about 0.1 eV.", "electron_barrier_ev": 1.752, "hole_barrier_ev": 4.196, "channel_gap_ev": 1.36}, "definitions": "The barrier for holes is the channel's valence edge less the insulator's, and that for electrons is the insulator's conduction edge less the channel's. By our own rule, the glass's valence edge passes over one filled level for every 20 anions, which in oxides usually puts it 0.2 to 0.7 eV under the highest, and with nitrogen can put it further. Its conduction edge passes over up to as many empty levels that are spread over fewer than ten atoms.", "run_times": ["r²SCAN and HSE06 on the channel in our DFT code, 2 runs (3 to 12 atoms): 17 to 235 s each on 16 vCPUs (AMD EPYC, Intel Xeon).", "melt, quench and vibrations of the glass with PET-MAD, 6 runs (108 atoms): 3,154 to 3,234 s each on 4 vCPUs (AMD EPYC).", "r²SCAN relaxation of the glass in our DFT code, 6 runs (108 atoms): 109 to 678 s each on 16 vCPUs (AMD EPYC, Intel Xeon).", "levels of the glass in our DFT code, once with HSE06 and twice with dielectric-dependent PBE0, 6 runs (108 atoms): 219 to 726 s each on 16 vCPUs (AMD EPYC, Intel Xeon).", "melt and quench of the film with PET-MAD, 16 runs (156 atoms): 1,976 to 2,989 s each on 4 vCPUs (AMD EPYC).", "relaxation of the sheet on the film with PET-MAD and D3, 16 runs (192 atoms): 530 to 849 s each on 4 vCPUs (AMD EPYC).", "r²SCAN+rVV10 relaxation of the stack in our DFT code, 16 runs (192 atoms): 101 to 195 s each on 16 vCPUs (AMD EPYC, Intel Xeon)."]}